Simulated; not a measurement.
{"formula": "C6H8Li2O10S2", "space_group": "P-1", "property": "Bader charges", "method": {"name": "r²SCAN+rVV10, with Bader's analysis of the density", "program": "our DFT code", "known_error": "In our tests on over 100 crystals, our DFT code's and VASP's mean charges of an element differed by 0.01 e in the median, and by about 0.3 e at most, in perchlorates, where our DFT code's match a calculation with all the electrons."}, "notes": ["Sites are numbered by element in the order of the structure's list, and are given only where an element's atoms differ by 0.05 e or more.", "A Bader charge is not an oxidation state: in a salt it's usually smaller, and in an alloy it also counts how the atoms share the space.", "Our own script averages the atoms' charges, and gives any maximum of the density on a bond between two like atoms of a non-metal or metalloid to those atoms.", "The remaining notes are on the crystal's structure and ground state.", "The gap in r²SCAN+rVV10 is typically 20 to 30% too narrow, by our tests."], "values": {"mean_charges_e": {"Li": 0.92, "H": 0.51, "C": 0.15, "O": -1.36, "S": 3.4}, "charges_of_unlike_sites_e": {"H1": 0.62, "H2": 0.65, "H3": 0.63, "H4": 0.08, "H5": 0.13, "H6": 0.63, "H7": 0.67, "H8": 0.64, "C1": 0.62, "C2": -0.18, "C3": 0.02, "C4": 0.02, "C5": 0.63, "C6": -0.18, "O1": -1.45, "O2": -1.23, "O3": -1.25, "O4": -1.41, "O5": -1.43, "O6": -1.43, "O7": -1.45, "O8": -1.25, "O9": -1.25, "O10": -1.45}, "mean_basin_volumes_Å3": {"Li": 3.1, "H": 2.8, "C": 10.0, "O": 16.9, "S": 5.0}}, "structure": {"cell": {"a": 7.586, "b": 8.741, "c": 9.22, "alpha": 83.01, "beta": 66.56, "gamma": 75.17}, "sites": [["Li", "2i", 0.211, 0.1374, 0.0598], ["Li", "2i", 0.2763, 0.4626, 0.0091], ["H", "2i", 0.028, 0.8132, 0.074], ["H", "2i", 0.1445, 0.9962, 0.8056], ["H", "2i", 0.1363, 0.2616, 0.7998], ["H", "2i", 0.2245, 0.104, 0.554], ["H", "2i", 0.2316, 0.5811, 0.3927], ["H", "2i", 0.3255, 0.3456, 0.4542], ["H", "2i", 0.341, 0.1666, 0.2881], ["H", "2i", 0.5037, 0.3496, 0.2922], ["C", "2i", 0.1837, 0.8695, 0.6319], ["C", "2i", 0.1865, 0.7204, 0.5865], ["C", "2i", 0.23, 0.9887, 0.5184], ["C", "2i", 0.2322, 0.6939, 0.4292], ["C", "2i", 0.2772, 0.9618, 0.3601], ["C", "2i", 0.279, 0.8126, 0.316], ["O", "2i", 0.0569, 0.3756, 0.1498], ["O", "2i", 0.1319, 0.891, 0.7856], ["O", "2i", 0.1146, 0.1738, 0.8764], ["O", "2i", 0.1613, 0.4269, 0.6526], ["O", "2i", 0.2514, 0.9027, 0.0447], ["O", "2i", 0.2915, 0.5489, 0.8003], ["O", "2i", 0.3032, 0.6222, 0.1144], ["O", "2i", 0.3167, 0.0748, 0.2481], ["O", "2i", 0.3897, 0.3037, 0.3482], ["O", "2i", 0.4305, 0.2454, 0.9559], ["S", "2i", 0.1421, 0.5697, 0.7312], ["S", "2i", 0.355, 0.7714, 0.1161]], "relaxed_in": "r²SCAN+rVV10", "starting_structure": "a measured one from the Crystallography Open Database"}, "ground_state": {"method": "r²SCAN+rVV10", "program": "our DFT code", "energy_above_hull_meV_per_atom": 125, "magnetic_order": "none"}, "run_times": {"this_property": ["Our DFT code, r²SCAN+rVV10 single point with Bader charges (56 atoms, 80 k-points): 39 s on 16 vCPUs (AMD EPYC)."]}}